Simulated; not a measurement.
{"formula": "Sc2Te0.312Se2.688", "space_group": "Fddd", "property": "random alloy", "of": {"alloy": "Sc2(Te1-xSex)3", "x": 0.896}, "method": {"name": "r²SCAN+rVV10 on a special quasirandom cell of 80 atoms, at 0 K and without the entropy of mixing; the gap is HSE06's without spin–orbit coupling, self-consistent on one k-point, plus what a dense mesh adds in the end members, and with degenerate band edges averaged", "program": "The DFT code, and icet 4.0 for the arrangement", "known_error": "In our tests on 150 semiconductors to which it gave 1 to 4 eV, HSE06 missed the measured gap by 0.3 eV on average, and was up to about 1 eV too narrow in ionic ones; in 15 alloys, mostly of tetrahedral semiconductors, its bowing was 0.2 eV off on average."}, "notes": ["The distances are means over each shared site's 4 nearest atoms.", "Te is spread evenly over 2 kinds of site, though real atoms may prefer one.", "The formation energy is relative to hcp Sc (ferromagnetic in r²SCAN+rVV10, unlike the real metal; the moments lower that metal by about 40 meV per Sc atom), trigonal Se and trigonal Te.", "Coordinates of k are in the reciprocal axes of the conventional cell."], "caution": "Some of these results are doubtful; see the notes after them.", "structure": {"origin_choice": 2, "cell": {"a": 7.733, "b": 10.929, "c": 23.133}, "sites": [["Sc", "16g", 0.125, 0.125, 0.042], ["Sc", "16g", 0.125, 0.125, 0.3759], [{"Te": 0.104, "Se": 0.896}, "16e", 0.3736, 0.125, 0.125], [{"Te": 0.104, "Se": 0.896}, "32h", 0.1215, 0.3772, 0.5429]], "relaxed_in": "r²SCAN+rVV10", "starting_structure": "one between the relaxed Sc2Te3 and Sc2Se3, both begun in the structure of Sc2Te3, which is a measured one from the Crystallography Open Database"}, "values": {"band_gap_eV": 1.23, "band_gap_with_spin_orbit_eV": 1.06, "gap_type": null, "valence_top_at": "Γ", "conduction_bottom_at": "zone-boundary point k = (0, 1, 0)", "least_direct_gap_eV": 1.23, "bowing_at_this_x_eV": 0.79, "bowing_with_spin_orbit_eV": 0.92, "end_members_gaps_in_this_structure_eV": {"Sc2Te3": 0.6, "Sc2Se3": 1.38}, "mixing_energy_meV_per_atom": 8.5, "interaction_parameter_eV_per_shared_site": 0.152, "formation_energy_eV_per_atom": -1.912, "density_g_per_cm3": 4.65, "volume_Å3_per_atom": 24.44, "volume_above_vegards_law_percent": 0.1, "mean_nearest_neighbour_distances_Å": {"Sc–Te": 2.87, "Sc–Se": 2.7}}, "ground_state": {"method": "r²SCAN+rVV10", "program": "dft", "energy_above_hull_meV_per_atom": 9}, "notes_on_the_results": {"notes": ["The direct and indirect gaps are too close to tell which is the smaller.", "The gap with spin–orbit coupling is HSE06's, less the 0.17 eV that the coupling takes from r²SCAN+rVV10's gap in this cell.", "The structure is the supercell's average, in Sc2Te3's symmetry, and the atoms lie up to 0.23 Å from its sites. A learned potential took the relaxation's first steps, and DFT finished it."]}, "run_times": {"this_property": ["r²SCAN+rVV10 single point, 4 runs (20 atoms): from 9 s (25 k-points, spin-polarised, light settings) to 15 s (96 k-points) on 16 vCPUs (AMD EPYC), summing to 48 s.", "r²SCAN+rVV10 single point, 2 runs (20 atoms, 25 k-points): 12 s (light settings) and 15 s on 4 vCPUs (AMD EPYC).", "r²SCAN+rVV10 relaxation (20 atoms, 32 k-points, 5 steps): 15 s on 16 vCPUs (AMD EPYC).", "r²SCAN+rVV10 single point with band energies, 2 runs (20 atoms, 48 k-points): 13 s (bands at 18 k-points) and 22 s (bands at 63 k-points) on 16 vCPUs.", "r²SCAN+rVV10+SOC single point with band energies (20 atoms, 25 k-points, bands at 9 k-points): 26 s on 16 vCPUs (AMD EPYC).", "r²SCAN+rVV10+SOC single point with density of states (20 atoms, 32 k-points, 256-point k-mesh for the density of states): 72 s on 16 vCPUs (AMD EPYC).", "The learned potential PET-MAD, first guess at the structure, which DFT may not use (20 atoms): 9 s on 4 vCPUs (AMD EPYC).", "r²SCAN+rVV10 single point, 3 runs (20 atoms): from 33 s (32 k-points) to 39 s (25 k-points, spin-polarised) on 4 vCPUs (Intel Xeon), summing to 1.8 min.", "r²SCAN+rVV10 single point, 2 runs (20 atoms, 96 k-points): 18 to 30 s each on 16 vCPUs (Intel Xeon).", "r²SCAN+rVV10 relaxation, 2 runs: 7 s (20 atoms, 48 k-points, 4 steps) and 2.8 min (80 atoms, 2×2×2 k-mesh, 5 steps) on 16 vCPUs.", "r²SCAN+rVV10 single point with band energies, 3 runs: from 9 s (20 atoms, 48 k-points, bands at 54 k-points) to 20 s (80 atoms, 1 k-point, bands at 2 k-points) on 16 vCPUs, summing to 40 s.", "r²SCAN+rVV10 single point with band energies, 2 runs (20 atoms, 4 k-points, bands at 2 k-points): 15 to 16 s each on 4 vCPUs (Intel Xeon).", "The learned potential PET-MAD, relaxations of the shaken end members, with the choice of their supercell (80 atoms): 32 s on 4 vCPUs (AMD EPYC).", "HSE06 single point with band energies, 2 runs (20 atoms, 32 k-points, bands at 2 k-points): 35 to 45 s each on 32 vCPUs (Intel Xeon).", "HSE06 single point with band energies, 2 runs (20 atoms, 4 k-points, bands at 2 k-points): 52 to 89 s each on 16 vCPUs (Intel Xeon).", "icet and the learned potential PET-MAD, search for a special quasirandom structure, and its relaxation to start DFT from (80 atoms): 53 s on 4 vCPUs (AMD EPYC).", "r²SCAN+rVV10+SOC single point with band energies, 3 runs (bands at 2 k-points): from 14 s (20 atoms, 4 k-points) to 2.0 min (80 atoms, 1 k-point) on 16 vCPUs (Intel Xeon), summing to 2.5 min.", "HSE06 single point with unfolded bands (80 atoms, 1 k-point, bands at 2 k-points): 14 min on 32 vCPUs (AMD EPYC).", "Together these used 12 vCPU-hours.", "Of these, the runs added for a random alloy's supercell (methods run: r²SCAN+rVV10, a learned potential, HSE06, r²SCAN+rVV10+SOC) used 11 vCPU-hours.", "A calculation may also rest on runs that weren't added for it.", "Its runs, timed or not, include those on its pure end members."]}}